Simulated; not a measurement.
{"formula": "SrMgSi", "space_group": "Pnma", "property": "point defect", "of": {"defect": "Al on Mg's site"}, "method": {"name": "DD-RSH-CAM supercell at one k-point, with the atoms held where r²SCAN left them after a search in PBEsol, and corrected for its size", "program": "VASP 6.6.1, with our DFT code for the band gap and the permittivities, and pydefect 0.10.1 for the correction", "known_error": "Seventeen donors' levels were 0.19 eV from measured ones on average, but the six deeper than 0.1 eV were 0.4 off and the worst 1.7."}, "notes": ["Only the nearest neighbours are listed, so longer bonds may be left out.", "A shallow level's depth isn't the hybrid's own, since the model takes its mass and permittivity from the study in r²SCAN.", "The remaining notes are on the crystal's structure and ground state.", "A real form can lie above another if it is made at high pressure or temperature. DFT can also misrank two forms, as r²SCAN puts rutile above anatase, and hcp Co above bcc."], "caution": "Some of these results are doubtful; see the notes after them.", "values": {"host_band_gap_eV": 0.27, "stable_charges": [1, 0], "transition_levels": [{"charges": "+1/0", "above_valence_band_eV": 0.27, "below_conduction_band_eV": 0.0, "kind": "shallow donor"}]}, "structure": {"cell": {"a": 7.82, "b": 4.597, "c": 8.476}, "sites": [["Sr", "4c", 0.0139, 0.25, 0.1843], ["Mg", "4c", 0.1427, 0.25, 0.5646], ["Si", "4c", 0.2824, 0.25, 0.8923]], "relaxed_in": "r²SCAN", "starting_structure": "a calculated one from the Materials Project"}, "ground_state": {"method": "r²SCAN", "program": "our DFT code", "energy_above_hull_meV_per_atom": 12, "magnetic_order": "none"}, "notes_on_the_results": {"notes": ["Those differ slightly, which adds to the error of any difference between the runs, and can by itself fail a check.", "Charges from +1 to −1 were calculated, in a supercell of 48 atoms whose images lie 11.5 Å apart. There, at one mean-value k-point, away from Γ, VASP relaxed ten defect structures with PBEsol, and then, with r²SCAN, the best at each charge that the defect held. A relaxation stops, often at its first step in the second functional, once it is predicted to gain under 4 meV more in the first or 8 meV in the second, and that gain is counted. One that runs out of steps may have up to 50 meV left. The size correction (after Kumagai and Oba) uses a static permittivity of 24 to 30 by axis, from our DFT code's perturbation theory with r²SCAN. That functional gives this crystal a direct gap of only 0.27 eV, so the permittivity is a rough one, from a coarse k-mesh that avoids the points of high symmetry.", "VASP then ran DD-RSH-CAM on three of the defect's structures and on the perfect cell, with the atoms held. Those are the states that were stable in r²SCAN or might become so, and the hybrid hasn't tested any other charge. The valence-band top is the perfect cell's highest level, moved by r²SCAN's step from its k-point to the true top, and the gap of 0.3 eV is DD-RSH-CAM's by our DFT code. DD-RSH-CAM's share of exact exchange falls from 100% at short range to 6% at long range, which is the inverse of the crystal's electronic permittivity, and is half way between at 0.4 Å.", "As the Fermi level rises through the gap, the defect's charge goes from +1 to 0. (+1/0) is shallow: no deeper state of its electron was found, and a hydrogen-like model with a calculated band mass of 0.4 free-electron masses binds it by under 0.01 eV. No negative state was found to be stable in the gap (though the crossing (+1/−1) lies only 0.21 eV inside the conduction band).", "Counting from the valence-band top, the study from r²SCAN's energies, in HSE06's gap of 0.4 eV, has (+1/0) shallow, under 0.01 eV from the conduction-band bottom by a hydrogen-like model.", "At a charge of +1, it has 4 Si at 2.64 to 2.90 Å, 3 Sr at 3.35 to 3.37 Å and 2 Mg at 3.38 to 3.41 Å, where Mg had 4 Si at 2.79 to 2.98 Å, 3 Sr at 3.37 Å and 2 Mg at 3.39 Å.", "At a charge of −1 the extra electrons spread widely from each of the search's usual starting structures that settled in PBEsol, whose conduction band lies too low. So four distorted starting structures were relaxed again at a k-point where that band lies 0.25 eV higher. None gave a settled structure with those electrons localised in the gap. A DX centre isn't ruled out.", "The remaining notes are on the crystal's structure and ground state.", "The crystal lies 12 meV per atom above another structure of this formula, one built by analogy with a form of BaMgSi, in space group P4/nmm.", "In r²SCAN, a gap as narrow as this crystal's is often half the real one, or less."]}, "run_times": {"this_property": ["Our DFT code, r²SCAN DFPT permittivity and Born charges with their ground state (12 atoms, 128 k-points, 686-point k-mesh for the density and further k-points of its own for the field's response): 77 s on 16 vCPUs (AMD EPYC).", "Our DFT code, RPA@r²SCAN dielectric matrix at one q-point with its ground state (12 atoms, 2 k-points, 1,271 empty bands, 150 eV screening cutoff): 40 s on 16 vCPUs (Intel Xeon).", "Our DFT code, DD-RSH-CAM single point (12 atoms, 54 k-points): 85 s on 16 vCPUs (Intel Xeon).", "Our DFT code, DD-RSH-CAM's screened stand-in single point with band energies, 3 runs (12 atoms, 54 k-points): from 1.9 min (bands at 4 k-points) to 3.7 min (bands at 8 k-points) on 16 vCPUs (Intel Xeon), summing to 8.1 min.", "Our DFT code, r²SCAN single point (12 atoms, 45 k-points): 5 s on 4 vCPUs (AMD EPYC).", "Our DFT code, HSE06 single point with band energies, 2 runs (12 atoms, 54 k-points, bands at 4 k-points): 80 to 91 s each on 16 vCPUs (Intel Xeon).", "Our DFT code, r²SCAN single point with band energies (12 atoms, 72 k-points, bands at 4 k-points): 7 s on 4 vCPUs (AMD EPYC).", "Our DFT code, r²SCAN DFPT permittivity and Born charges with their ground state (12 atoms, 45 k-points): 98 s on 16 vCPUs (Intel Xeon).", "Our DFT code, r²SCAN DFPT Γ-point phonons with their ground state (12 atoms, 45 k-points): 7.0 min on 16 vCPUs (Intel Xeon).", "pydefect, finite-size charge corrections, 12 runs: 2 to 3 s each on 4 vCPUs (AMD EPYC), summing to 28 s.", "Its runs, timed or not, include those on the perfect crystal, and the semilocal search for the defect's structures."]}}